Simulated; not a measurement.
{"formula": "LiClO4·3H2O", "space_group": "P6_3mc", "property": "effective masses", "method": {"name": "r²SCAN+rVV10 without spin–orbit coupling or phonons, as the bare bands' conductivity masses, averaged over each edge's carriers at 300 K", "program": "The DFT code and BoltzTraP2 26.3.1", "known_error": "We have no test on bands as narrow as its holes', whose masses depend strongly on the functional, and whose real carriers often hop as small polarons, while in our tests the electrons' masses of 12 semiconductors were 8% off HSE06's."}, "notes": ["A carrier's mass is the harmonic mean over directions.", "The distance to the next band is the least at one k-point, among the states within 0.1 eV of the edge.", "The remaining notes are on the crystal's structure and ground state.", "The gap in r²SCAN+rVV10 is typically 20 to 30% too narrow, by our tests."], "caution": "Some of these results are doubtful; see the notes after them.", "structure": {"cell": {"a": 7.566, "c": 5.254}, "sites": [["Li", "2a", 0, 0, 0], ["H", "12d", 0.0653, 0.3345, 0.2561], ["Cl", "2b", "1/3", "2/3", 0.7268], ["O", "2b", "1/3", "2/3", 0.4525], ["O", "6c", 0.1227, 0.8773, 0.2499], ["O", "6c", 0.4375, 0.5625, 0.8218]], "relaxed_in": "r²SCAN+rVV10", "starting_structure": "a measured one from the Crystallography Open Database"}, "values": {"electron_mass_mₑ": 0.59, "electron_masses_by_direction_mₑ": {"in the ab plane": 0.57, "along c": 0.63}, "electron_density_of_states_mass_mₑ": 0.58, "effective_density_of_conduction_states_at_300_K_per_cm3": 1.1e+19, "conduction_bottom_at": "Γ", "distance_to_the_next_conduction_band_eV": 1.48, "hole_mass_mₑ": 15, "hole_masses_by_direction_mₑ": {"in the ab plane": 31, "along c": 7.0}, "hole_density_of_states_mass_mₑ": 17, "effective_density_of_valence_states_at_300_K_per_cm3": 1.7e+21, "valence_top_at": "K", "distance_to_the_next_valence_band_eV": 0.0}, "ground_state": {"method": "r²SCAN+rVV10", "program": "dft", "energy_above_hull_meV_per_atom": 10, "magnetic_order": "none"}, "notes_on_the_results": {"notes": ["HSE06 puts the valence top at Γ, so the holes' masses may differ from these.", "The remaining notes are on the crystal's structure and ground state.", "Its volume ends 7% smaller than in the measured structure from which it began. The calculation leaves out thermal and zero-point expansion."]}, "run_times": {"this_property": ["r²SCAN+rVV10 single point with band energies, 5 runs (30 atoms, 45 k-points): from 12 s (bands at 35 k-points) to 33 s (bands at 320 k-points) on 16 vCPUs (AMD EPYC), summing to 1.7 min.", "BoltzTraP2, band interpolation and Boltzmann transport (30 atoms, 10 bands, 258 irreducible k-points): 7 s on 4 vCPUs (Intel Xeon).", "Together these used 27 vCPU-minutes."]}}